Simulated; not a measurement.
{"formula": "Os2OCl8", "space_group": "C2/m", "property": "electric field gradients and quadrupole couplings", "method": {"name": "r²SCAN+rVV10", "program": "dft", "known_error": "These runs use the DFT code's usual PAW data, as the ground state did."}, "notes": ["The gradients are for atoms at rest. Vzz is the tensor's principal value of largest size. A coupling is the size of eQVzz/h, for the isotope's tabulated quadrupole moment Q (Stone, IAEA, INDC(NDS)-0833, 2021). A site's number counts its element's sites in the structure's order.", "Spin–orbit coupling is left out, which can move the gradients at and beside Os. In our tests it moved some heavy elements' by next to nothing, and Bi's in Bi₂Se₃ by over half.", "We haven't compared a gradient at Os with measurement, so the known error doesn't cover it.", "The gradients are those of the magnetic state, whose order, uneven filling of the orbitals or slight distortion can give a site a gradient or an asymmetry that the structure's symmetry forbids. Where it makes a site's atoms differ, the largest is given. An NQR line leaves out the hyperfine field of that order, which would split it.", "The gradient at Os depends on how its open d shell is filled, which spin–orbit coupling, left out here, can change. In our tests on four salts of Fe with nearly degenerate d orbitals, the splittings were mostly 1.6 to 3 times too large.", "The remaining notes are on the crystal's structure and ground state.", "Without a U, the gap in r²SCAN+rVV10 of a compound with moments on an open d shell can be several times too narrow.", "The magnetic orders were compared without spin–orbit coupling, which is strong on Os, and can change which is lowest.", "r²SCAN+rVV10 can choose the wrong magnetic order, or give one to a crystal that really has none."], "caution": "Some of these results are doubtful; see the notes after them.", "values": {"sites": {"Os": {"Vzz_1e21_V_per_m2": 17.3, "asymmetry": 0.88, "Vzz_axis": "at 88° to its shortest bond (to O)", "isotope": "189Os", "quadrupole_coupling_size_MHz": 360, "highest_NQR_line_MHz": 202}, "O": {"Vzz_1e21_V_per_m2": 6.45, "asymmetry": 0.78, "isotope": "17O", "quadrupole_coupling_size_MHz": 3.99, "highest_NQR_line_MHz": 1.09}, "Cl1": {"Vzz_1e21_V_per_m2": -19.4, "asymmetry": 0.38, "isotope": "35Cl", "quadrupole_coupling_size_MHz": 38.3, "highest_NQR_line_MHz": 19.6}, "Cl2": {"Vzz_1e21_V_per_m2": 22.7, "asymmetry": 0.18, "isotope": "35Cl", "quadrupole_coupling_size_MHz": 44.9, "highest_NQR_line_MHz": 22.6}, "Cl3": {"Vzz_1e21_V_per_m2": 18.8, "asymmetry": 0.26, "isotope": "35Cl", "quadrupole_coupling_size_MHz": 37.1, "highest_NQR_line_MHz": 18.8}}}, "structure": {"cell": {"a": 10.631, "b": 7.848, "c": 6.565, "beta": 96.78}, "sites": [["Os", "4i", 0.0748, 0, 0.2636], ["O", "2a", 0, 0, 0], ["Cl", "4i", 0.1382, 0, 0.6261], ["Cl", "4i", 0.2775, 0, 0.2006], ["Cl", "8j", 0.0721, 0.2906, 0.2797]], "relaxed_in": "r²SCAN+rVV10", "starting_structure": "a calculated one from the Alexandria database"}, "ground_state": {"method": "r²SCAN+rVV10", "program": "dft", "energy_above_hull_meV_per_atom": 25, "magnetic_order": "antiferromagnetic"}, "notes_on_the_results": {"notes": ["By Löwdin's projections in the DFT code, Os's d orbitals hold 6.13 electrons, and dxy + dx²−y² − (dxz + dyz)/2 − dz² is −0.06, with z along the axis of Vzz. These counts move charge from anions to cations, so they compare only between sites with like neighbours, and to about 0.03 electron. A positive imbalance makes Vzz more positive, but uneven p orbitals, which aren't counted, often outweigh it.", "Where the asymmetry is near 1, Vzz's sign and axis say little.", "The remaining notes are on the crystal's structure and ground state.", "Another structure of this formula, one from Alexandria in space group P-1, lies 12 meV per atom below the crystal."]}, "run_times": {"this_property": ["r²SCAN+rVV10 single point with electric field gradients (22 atoms, 75 k-points, spin-polarised): 87 s on 4 vCPUs (Intel Xeon).", "r²SCAN+rVV10 single point (22 atoms, 75 k-points, spin-polarised): 97 s on 16 vCPUs (Intel Xeon).", "Together these used 32 vCPU-minutes."]}}